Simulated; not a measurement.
{"formula": "Pt7Al2Sn", "space_group": "I4/mmm", "property": "plasma frequency and Fermi velocity", "method": {"name": "r²SCAN", "program": "The DFT code and BoltzTraP2 26.3.1", "known_error": "In our tests on 28 metals, its plasma frequencies missed the measured ones by 13% in the median and were mostly too high, most of all in the magnets Fe and FeSn, at 1.7 and 2.6 times the measured."}, "notes": ["BoltzTraP2 interpolated the bands from 302 irreducible k-points. The sums over the Fermi surface are at 300 K, without spin–orbit coupling. The plasma frequency is Drude's, unscreened. All electrons are taken to have one mean free path λ, which isn't calculated. Correlations that make electrons heavier are left out."], "structure": {"cell": {"a": 4.056, "c": 19.681}, "sites": [["Pt", "2a", 0, 0, 0], ["Pt", "4d", 0, 0.5, 0.25], ["Pt", "8g", 0, 0.5, 0.1016], ["Al", "4e", 0, 0, 0.1763], ["Sn", "2b", 0, 0, 0.5]], "relaxed_in": "r²SCAN", "starting_structure": "a calculated one from the Alexandria database"}, "values": {"plasma_frequency_eV": 3.79, "rms_fermi_velocity_1e5_m_per_s": 5.1, "resistivity_times_mean_free_path_1e-16_ohm_m2": 19.7, "lowest_plasma_frequency_eV": 3.16, "highest_plasma_frequency_eV": 4.07, "resistivity_times_mean_free_path_along_best_axis_1e-16_ohm_m2": 17.6, "resistivity_times_mean_free_path_along_worst_axis_1e-16_ohm_m2": 25.5}, "ground_state": {"method": "r²SCAN", "program": "dft", "energy_above_hull_meV_per_atom": 77, "magnetic_order": "none"}, "notes_on_the_results": {"notes": ["The plasma frequency is 4.07 eV in the ab plane and 3.16 along c, with a root mean square of 3.79. On their own k-mesh, these sums have 0.34 states per eV and atom at the Fermi level.", "The resistivity times λ is 17.6 × 10⁻¹⁶ Ω m² in the ab plane and 25.5 along c, with a harmonic mean of 19.7."]}, "run_times": {"this_property": ["r²SCAN single point with band energies (10 atoms, 288 k-points, bands at 60 k-points): 32 s on 4 vCPUs (Intel Xeon).", "r²SCAN single point with band energies, 4 runs (10 atoms, 288 k-points): from 8 s (bands at 157 k-points) to 29 s (bands at 302 k-points) on 16 vCPUs (Intel Xeon), summing to 86 s.", "BoltzTraP2, band interpolation and Boltzmann transport, 3 runs (10 atoms, 8 bands): from 7 s (60 irreducible k-points) to 8 s (302 irreducible k-points) on 4 vCPUs (AMD EPYC), summing to 23 s.", "Together these used 27 vCPU-minutes."]}}